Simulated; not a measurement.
{"formula": "RbFeS2", "space_group": "Immm", "property": "magnetic ordering temperature, exchange couplings and magnons", "method": {"name": "r²SCAN linear response, with a classical Monte Carlo", "program": "The DFT code and UppASD 6.0.2", "known_error": "On insulators it came within a fifth of the measured ordering temperature for 10 of 16 in our first test, but within a quarter for only 3 of 11 in a second, where it gave 0.5 to 5 times the measured one."}, "notes": ["The spins are turned slightly, with all the electrons free to relax, and the energy is mapped on E = −Σ J e·e over pairs of unit vectors, so a positive J favours parallel spins.", "The response is on a k-mesh of 135 points, with 92 empty bands and a smearing of 0.05 eV.", "The Curie–Weiss temperature is much rougher than an ordering temperature, and can have the wrong sign where couplings compete.", "A coupling's neighbours are the number of such pairs that an atom of its first site has, on average.", "With the same couplings, quantum spins S would have mean-field and Curie–Weiss temperatures (S + 1)/S times as large as these classical ones.", "For Cr, Mn, Fe and Ni, r²SCAN's couplings are about 1.1 to 1.7 times too strong (judging by Alaei et al., arXiv:2504.15764). Classical spins order too low, which partly hides that in the temperature.", "The remaining notes are on the crystal's structure and ground state.", "A real form can lie above another if it is made at high pressure or temperature. DFT can also misrank two forms, as r²SCAN puts rutile above anatase, and hcp Co above bcc.", "Without a U, the gap in r²SCAN+rVV10 of a compound with moments on an open d shell can be several times too narrow.", "r²SCAN+rVV10 can choose the wrong magnetic order, or give one to a crystal that really has none."], "caution": "Some of these results are doubtful; see the notes after them.", "structure": {"cell": {"a": 5.386, "b": 6.854, "c": 11.232}, "sites": [["Rb", "4i", 0, 0, 0.3282], ["Fe", "4e", 0.2492, 0, 0], ["S", "4g", 0, 0.257, 0], ["S", "4j", 0.5, 0, 0.1583]], "relaxed_in": "r²SCAN+rVV10", "starting_structure": "a calculated one from the Materials Project"}, "values": {"neel_temperature_K": null, "mean_field_temperature_K": 2070, "curie_weiss_temperature_K": -2460, "model_keeps_the_order": true, "magnon_bandwidth_meV": 247, "fastest_magnon_speed_km_per_s": 100, "mean_spins_with_what_they_induce_μB": {"Fe": 4.06}, "chief_couplings": [{"pair": "Fe–Fe", "distance_Å": 2.68, "neighbours": 1, "spins": "opposed", "J_meV": -303.9}, {"pair": "Fe–Fe", "distance_Å": 2.7, "neighbours": 1, "spins": "opposed", "J_meV": -264.4}, {"pair": "Fe–Fe", "distance_Å": 5.39, "neighbours": 2, "spins": "parallel", "J_meV": -20.3}, {"pair": "Fe–Fe", "distance_Å": 6.58, "neighbours": 4, "spins": "opposed", "J_meV": -2.1}]}, "measured": ["Measured on RbFeS2 (C2/c): highest magnon energy 203 meV (roughly, at 4 K, by inelastic neutron scattering, on a powder)."], "ground_state": {"method": "r²SCAN+rVV10", "program": "dft", "energy_above_hull_meV_per_atom": 8, "magnetic_order": "antiferromagnetic"}, "notes_on_the_results": {"notes": ["In this calculation it is an insulator.", "All of one atom's couplings add up to: Fe +535 meV. In such a sum each counts as positive where it favours this order. The model fades them out between 7 and 14 Å, and each sum is of the faded ones, though the chief couplings are given whole. In the model, parallel spins lie 585 meV per spin above this order, with the structure held.", "This order isn't quite stable in the model, but cooling it in UppASD finds nothing that is lower by a thousandth of its energy.", "In a classical Monte Carlo (UppASD) it orders at 232 K, against 2070 K in mean field. Its couplings of over a twentieth of the strongest join the spins only into chains. The Monte Carlo's figure then rests on what little holds the order together, and on the shape of the sample that was simulated, so it isn't given as a value. Whether and where the real crystal orders would also depend on quantum fluctuations and on the anisotropy, which is left out.", "The magnons are from linear spin-wave theory without anisotropy. The long waves' speed in the slowest direction couldn't be settled.", "The remaining notes are on the crystal's structure and ground state.", "The crystal lies 8 meV per atom above another structure of this formula, one from the Materials Project in space group C2/c."]}, "run_times": {"this_property": ["r²SCAN single point (8 atoms, 72 k-points, spin-polarised, light settings): 12 s on 4 vCPUs (AMD EPYC).", "r²SCAN single point with exchange couplings (8 atoms, 135 k-points, spin-polarised): 88 s on 16 vCPUs (AMD EPYC).", "UppASD, classical Heisenberg Monte Carlo temperature scan with the model's ground state and spin waves (2 spins and 116 couplings per cell, supercells of some thousands of spins): 20 s on 16 vCPUs (Intel Xeon).", "Together these used 30 vCPU-minutes."]}}